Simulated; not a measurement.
{"formula": "CaPtAs2", "space_group": "P2/m", "property": "plasma frequency and Fermi velocity", "method": {"name": "r²SCAN", "program": "The DFT code and BoltzTraP2 26.3.1", "known_error": "In our tests on 28 metals, its plasma frequencies missed the measured ones by 13% in the median and were mostly too high, most of all in the magnets Fe and FeSn, at 1.7 and 2.6 times the measured."}, "notes": ["BoltzTraP2 interpolated the bands from 650 irreducible k-points. The sums over the Fermi surface are at 300 K, without spin–orbit coupling. The plasma frequency is Drude's, unscreened. All electrons are taken to have one mean free path λ, which isn't calculated. Correlations that make electrons heavier are left out."], "structure": {"cell": {"a": 4.747, "b": 3.977, "c": 4.681, "beta": 99.86}, "sites": [["Ca", "1a", 0, 0, 0], ["Pt", "1g", 0.5, 0, 0.5], ["As", "2n", 0.2463, 0.5, 0.6507]], "relaxed_in": "r²SCAN", "starting_structure": "a calculated one from the Alexandria database"}, "values": {"plasma_frequency_eV": 2.61, "rms_fermi_velocity_1e5_m_per_s": 7.55, "resistivity_times_mean_free_path_1e-16_ohm_m2": 56.3, "lowest_plasma_frequency_eV": 1.9, "highest_plasma_frequency_eV": 3.1, "resistivity_times_mean_free_path_along_best_axis_1e-16_ohm_m2": 41.2, "resistivity_times_mean_free_path_along_worst_axis_1e-16_ohm_m2": 90.0}, "ground_state": {"method": "r²SCAN", "program": "dft", "energy_above_hull_meV_per_atom": 77, "magnetic_order": "none"}, "notes_on_the_results": {"notes": ["The plasma frequency is 3.10 eV at 2° from the normal to the bc plane, 2.69 along b and 1.90 at 2° from c, with a root mean square of 2.61. On their own k-mesh, these sums have 0.10 states per eV and atom at the Fermi level.", "The resistivity times λ is 41.2 × 10⁻¹⁶ Ω m² normal to the bc plane, 55.8 along b and 90.0 along c, with a harmonic mean of 56.3."]}, "run_times": {"this_property": ["r²SCAN single point with band energies, 2 runs (4 atoms, 490 k-points): 15 s (bands at 248 k-points) and 18 s (bands at 320 k-points) on 4 vCPUs (AMD EPYC).", "r²SCAN single point with band energies (4 atoms, 490 k-points, bands at 650 k-points): 9 s on 16 vCPUs (AMD EPYC).", "BoltzTraP2, band interpolation and Boltzmann transport, 2 runs (4 atoms, 2 bands): 5 s (248 irreducible k-points) and 6 s (650 irreducible k-points) on 4 vCPUs (Intel Xeon).", "Together these used 5.3 vCPU-minutes."]}}